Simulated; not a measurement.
{"material": "amorphous SiO₂/largely crystalline HfO₂ with an oxide layer of Sn, at 10.9×10¹⁴ cations/cm²", "family": "thinner and thicker dipole layers between amorphous silica and largely crystalline hafnia", "design": {"dopant": "Sn", "codopant": null, "share": 50, "cations": 12}, "added_cations_1e14_per_cm2": {"Sn": 10.88}, "method": "Learned potentials made this structure. NEP89 quenched the two films, and PET-MAD relaxed them, and then, with every mass set to 25 u, melted the middle of the stack at 5000 K, held it at 3200 K for 4.5 ps, cooled it to 1400 K in 9 ps and then to 100 K, and relaxed it. r²SCAN at 500 eV (PAW, Γ point, dipole correction) then relaxed it for up to 12 steps, towards 0.12 eV/Å. Atoms tagged 0 stayed where the potentials put them, and those tagged 2 moved as one body. The undoped stacks' and crystalline oxides' values were calculated beforehand in the DFT code, with the same PAW files. A threshold shift is the vacuum step of a blank, which is the same stack with a layer of HfO₂, less this stack's. The blank's layer has as many cations as this one. What HSE06 adds to the blank is taken from a blank with eight. No cell was tested for whether bonds still join the silica to the hafnia.", "check_against_measurements": "At this dose the method failed its check. With La, Al and Y, mean shifts from the blank were 0.37 V off, where predicting no shift gives 0.29, though the three came out in the measured order. From the stack with no layer, which wasn't the check's zero, they were 0.20 V off. The measured values were interpolated or scaled from other doses, and the other elements and quantities are unchecked at this one. No measured shift was compared for Sn.", "limits": "There is no silicon channel, gate metal or fixed charge, and the layer was put at the interface by hand. The potentials have no explicit long-range electrostatics. PET-MAD's energies favour large dipoles more than r²SCAN's do, so it probably exaggerates differences between layers. The slab's free faces can set its gap. The melt's height is fixed by an assumed volume for each oxide, which the added thickness mostly repeats.", "note": "This is one small glass. Its step scatters from glass to glass by 0.6 to 1.2 V, depending on the layer, so only the mean of many is a prediction. A state's shares are as the DFT code divides it among the atoms, and another division would give other shares.", "zero_of_the_shifts": "The blank only adds HfO₂ to HfO₂, which should shift nothing, yet its vacuum step lies 0.41 ± 0.05 V from that of the stack with no layer, for an unknown cause. So the zero of these shifts is unsure by about that much, and those from the blank were mostly more negative than the measured ones.", "threshold_shift_of_all_cells_V": {"mean": 0.073, "standard_error": 0.07, "cells": 122, "mean_from_the_stack_with_no_layer": 0.473}, "r2SCAN": {"vacuum_step_hafnia_less_silica_eV": -0.94, "slab_gap_eV": 2.234, "highest_filled_state_shares": {"Si": 0.0, "O": 0.94, "Hf": 0.05, "Sn": 0.01}, "lowest_empty_state_shares": {"Si": 0.02, "O": 0.58, "Hf": 0.03, "Sn": 0.37}, "threshold_shift_V": -0.643, "largest_force_left_eV_per_angstrom": 0.066, "dopants": {"Sn": {"effective_coordination_number": 5.11, "oxygen_bond_angstrom": 2.033, "share_of_its_oxygens_on_Si": 0.18, "share_of_its_oxygens_on_Hf": 0.71}}, "Si_O_Si_bridges": 44, "oxygens_on_one_Si": 8, "O_O_bonds": 0}, "structure_from_the_learned_potentials": {"cell_angstrom": [10.5, 10.5, 31.0], "elements": "Si Si O O O O O Si O O Si O O O Si O O O Si O O Si Si O O O O Si O O O O Si O Si O Si O Si O O O O O Si O Si Si Si O O Si Si O O O O O O Si O O O O O Si O Si Si O Si O O O O Hf O Hf Hf Hf O O O O O O Hf Hf Hf O O O Hf Hf Hf O O O O O Hf O O O O Hf Hf O O Hf O Hf O O O Hf Hf O O O Hf Hf O O Hf O Hf Hf O Hf O Hf O O O O O O O O O O O O Sn O Sn O Sn O Sn O O Sn O O O O O O O Sn O O Sn Sn Sn O Sn O Sn O O O O Sn O O O O", "tags": "000111010100000011001001000110110001111011011111100000000101101100010110222122122112112112122112112122221111222212121212121111222122111111112222111111111111111111111111111111111111", "positions_angstrom": [[7.484, 8.54, 6.36], [7.099, 0.85, 6.349], [1.597, 6.34, 6.018], [3.478, 0.081, 12.855], [7.789, 3.92, 11.983], [8.192, 7.969, 14.005], [4.735, 9.194, 9.027], [0.117, 1.684, 12.821], [6.748, 2.186, 5.482], [8.352, 0.513, 11.605], [2.865, 2.581, 6.485], [6.34, 3.605, 7.593], [8.898, 7.745, 6.407], [1.711, 3.65, 6.048], [1.023, 4.974, 6.659], [5.766, 0.5, 7.248], [3.66, 6.664, 11.222], [7.647, 6.52, 11.818], [5.43, 6.338, 6.124], [4.28, 2.982, 5.845], [10.404, 8.946, 17.639], [6.027, 9.98, 8.499], [9.657, 0.68, 8.179], [9.979, 4.598, 9.902], [5.428, 6.012, 7.739], [2.886, 7.628, 7.975], [1.308, 4.886, 8.261], [3.91, 5.134, 11.695], [1.183, 6.439, 10.593], [9.919, 5.189, 6.468], [6.653, 0.189, 9.777], [1.536, 1.987, 13.594], [6.574, 5.019, 8.376], [10.076, 2.051, 8.973], [5.82, 3.424, 6.052], [1.615, 2.921, 10.212], [6.842, 0.005, 11.371], [2.85, 5.031, 13.026], [2.252, 7.454, 11.278], [6.456, 7.503, 5.694], [3.788, 1.508, 10.472], [9.317, 8.56, 11.61], [7.07, 8.876, 7.908], [1.755, 7.782, 12.788], [6.86, 5.13, 11.519], [6.527, 4.907, 9.95], [7.976, 7.988, 12.394], [4.237, 1.299, 12.038], [9.591, 10.083, 11.107], [3.097, 2.569, 8.084], [2.08, 8.963, 5.888], [1.762, 10.338, 6.719], [2.645, 7.499, 6.37], [8.332, 1.097, 7.369], [2.472, 10.2, 8.163], [7.482, 9.965, 5.548], [10.321, 6.966, 8.418], [2.448, 8.766, 10.348], [4.007, 6.961, 5.681], [0.467, 5.777, 9.342], [4.088, 2.714, 12.762], [2.395, 1.121, 5.964], [9.673, 10.13, 9.467], [3.766, 4.17, 10.368], [0.201, 0.15, 7.048], [9.241, 6.435, 7.297], [7.943, 5.784, 7.988], [0.037, 3.082, 10.118], [3.154, 8.936, 8.896], [0.287, 0.252, 12.033], [3.122, 2.807, 9.713], [5.884, 4.93, 5.396], [5.596, 4.154, 23.588], [5.598, 7.654, 23.581], [8.124, 0.661, 23.782], [10.199, 7.591, 21.255], [8.121, 7.659, 23.779], [4.339, 0.654, 25.165], [5.972, 4.213, 21.436], [9.589, 4.157, 25.177], [2.869, 7.651, 23.772], [0.136, 7.474, 15.528], [8.093, 3.947, 17.744], [0.349, 0.667, 23.584], [4.655, 5.547, 20.673], [1.676, 5.729, 21.916], [4.341, 4.152, 25.17], [2.808, 6.051, 20.329], [5.671, 7.619, 21.371], [5.629, 2.406, 25.545], [3.707, 1.85, 15.431], [0.345, 4.154, 23.594], [9.59, 7.657, 25.166], [6.807, 4.767, 16.424], [8.296, 2.585, 19.517], [3.19, 2.4, 25.6], [9.44, 9.444, 21.387], [7.414, 4.302, 20.085], [0.381, 9.409, 25.528], [7.006, 9.005, 16.814], [1.758, 9.405, 24.061], [0.347, 7.653, 23.583], [2.873, 0.657, 23.774], [3.191, 9.402, 25.586], [5.23, 0.196, 17.474], [1.276, 3.9, 17.963], [1.297, 7.511, 17.407], [6.766, 6.039, 22.009], [8.44, 5.912, 25.598], [9.593, 0.658, 25.168], [5.6, 0.664, 23.586], [1.754, 2.404, 24.074], [3.105, 8.653, 18.204], [5.629, 9.405, 25.532], [1.562, 2.254, 21.917], [7.006, 5.907, 24.07], [0.26, 4.117, 21.41], [8.121, 4.158, 23.791], [6.71, 1.343, 19.604], [3.191, 5.907, 25.596], [5.208, 8.562, 17.787], [7.008, 9.409, 24.069], [3.937, 0.266, 20.512], [3.022, 2.397, 18.33], [5.799, 0.84, 21.31], [6.917, 2.405, 22.002], [4.338, 7.652, 25.16], [1.753, 5.902, 24.073], [8.442, 9.408, 25.597], [8.736, 8.15, 15.899], [0.38, 5.909, 25.544], [7.005, 2.408, 24.076], [9.652, 5.674, 21.648], [4.556, 2.678, 21.117], [6.429, 9.452, 21.877], [5.37, 6.749, 16.914], [1.543, 9.463, 21.911], [9.582, 2.194, 21.084], [8.986, 7.224, 19.701], [8.855, 1.021, 18.182], [8.442, 2.407, 25.604], [5.629, 5.906, 25.537], [0.381, 2.404, 25.547], [2.87, 4.153, 23.788], [1.302, 6.472, 14.2], [1.354, 0.53, 19.768], [9.013, 3.929, 13.493], [8.957, 10.303, 15.834], [4.679, 2.137, 17.24], [5.801, 0.931, 12.123], [3.395, 3.59, 14.353], [4.892, 4.685, 15.119], [1.557, 10.139, 15.901], [3.846, 5.518, 16.656], [10.058, 4.011, 19.378], [5.934, 8.169, 19.477], [1.271, 7.611, 19.819], [2.582, 6.919, 15.754], [5.421, 5.11, 12.252], [6.759, 8.98, 11.93], [0.11, 5.054, 13.618], [0.138, 0.508, 21.515], [1.952, 4.01, 20.007], [8.066, 6.454, 16.906], [2.553, 9.305, 20.133], [2.845, 2.057, 20.325], [7.319, 0.492, 16.964], [2.672, 5.833, 18.263], [2.528, 0.509, 14.501], [9.488, 2.045, 13.928], [8.901, 5.604, 18.645], [0.539, 2.278, 17.183], [6.535, 2.244, 16.403], [7.764, 4.558, 14.803], [3.67, 7.848, 21.01], [10.496, 0.388, 17.061], [0.256, 5.75, 17.653], [5.078, 4.1, 17.614], [10.17, 2.772, 11.68], [2.327, 4.22, 16.038]]}, "structure_after_r2SCAN": {"cell_angstrom": [10.5, 10.5, 31.0], "elements": "Si Si O O O O O Si O O Si O O O Si O O O Si O O Si Si O O O O Si O O O O Si O Si O Si O Si O O O O O Si O Si Si Si O O Si Si O O O O O O Si O O O O O Si O Si Si O Si O O O O Hf O Hf Hf Hf O O O O O O Hf Hf Hf O O O Hf Hf Hf O O O O O Hf O O O O Hf Hf O O Hf O Hf O O O Hf Hf O O O Hf Hf O O Hf O Hf Hf O Hf O Hf O O O O O O O O O O O O Sn O Sn O Sn O Sn O O Sn O O O O O O O Sn O O Sn Sn Sn O Sn O Sn O O O O Sn O O O O", "tags": "000111010100000011001001000110110001111011011111100000000101101100010110222122122112112112122112112122221111222212121212121111222122111111112222111111111111111111111111111111111111", "positions_angstrom": [[7.484, 8.54, 6.36], [7.099, 0.85, 6.349], [1.597, 6.34, 6.018], [3.403, -0.096, 12.618], [7.716, 3.704, 11.812], [8.126, 7.812, 13.852], [4.735, 9.194, 9.027], [0.078, 1.537, 12.764], [6.748, 2.186, 5.482], [8.351, 0.343, 11.636], [2.865, 2.581, 6.485], [6.34, 3.605, 7.593], [8.898, 7.745, 6.407], [1.711, 3.65, 6.048], [1.023, 4.974, 6.659], [5.766, 0.5, 7.248], [3.684, 6.614, 11.178], [7.699, 6.33, 11.729], [5.43, 6.338, 6.124], [4.28, 2.982, 5.845], [10.262, 8.591, 17.338], [6.027, 9.98, 8.499], [9.657, 0.68, 8.179], [10.027, 4.568, 9.944], [5.428, 6.012, 7.739], [2.886, 7.628, 7.975], [1.308, 4.886, 8.261], [3.908, 5.069, 11.628], [1.207, 6.425, 10.572], [9.919, 5.189, 6.468], [6.683, 0.195, 9.756], [1.524, 1.816, 13.499], [6.574, 5.019, 8.376], [10.076, 2.051, 8.973], [5.82, 3.424, 6.052], [1.647, 2.819, 10.253], [6.846, -0.13, 11.328], [2.775, 4.878, 12.872], [2.292, 7.426, 11.24], [6.456, 7.503, 5.694], [3.856, 1.396, 10.321], [9.326, 8.408, 11.496], [7.07, 8.876, 7.908], [1.787, 7.72, 12.749], [6.829, 4.986, 11.476], [6.451, 4.855, 9.921], [7.972, 7.825, 12.253], [4.233, 1.13, 11.894], [9.588, 9.951, 11.067], [3.097, 2.569, 8.084], [2.08, 8.963, 5.888], [1.762, 10.338, 6.719], [2.645, 7.499, 6.37], [8.332, 1.097, 7.369], [2.472, 10.2, 8.163], [7.482, 9.965, 5.548], [10.321, 6.966, 8.418], [2.461, 8.754, 10.343], [4.007, 6.961, 5.681], [0.465, 5.766, 9.341], [4.047, 2.564, 12.555], [2.395, 1.121, 5.964], [9.667, 10.103, 9.439], [3.775, 4.122, 10.297], [0.201, 0.15, 7.048], [9.241, 6.435, 7.297], [7.943, 5.784, 7.988], [0.076, 3.045, 10.117], [3.154, 8.936, 8.896], [0.287, 0.105, 11.996], [3.146, 2.74, 9.696], [5.884, 4.93, 5.396], [5.456, 3.776, 23.149], [5.459, 7.277, 23.142], [7.984, 0.283, 23.343], [10.062, 7.256, 20.865], [7.981, 7.281, 23.34], [4.2, 0.277, 24.726], [5.808, 3.866, 21.022], [9.45, 3.779, 24.738], [2.73, 7.274, 23.333], [0.059, 7.147, 15.266], [7.959, 3.607, 17.39], [0.209, 0.29, 23.145], [4.513, 5.211, 20.286], [1.533, 5.373, 21.517], [4.201, 3.775, 24.732], [2.673, 5.725, 19.96], [5.528, 7.247, 20.958], [5.49, 2.029, 25.106], [3.597, 1.534, 15.177], [0.205, 3.777, 23.155], [9.45, 7.28, 24.727], [6.667, 4.494, 16.138], [8.12, 2.245, 19.232], [3.05, 2.023, 25.161], [9.276, 9.096, 21.0], [7.263, 4.005, 19.692], [0.241, 9.032, 25.089], [6.948, 8.706, 16.604], [1.618, 9.028, 23.622], [0.208, 7.276, 23.144], [2.734, 0.28, 23.336], [3.051, 9.025, 25.147], [5.065, -0.174, 17.037], [1.122, 3.567, 17.6], [1.192, 7.158, 17.107], [6.633, 5.669, 21.586], [8.3, 5.535, 25.16], [9.453, 0.281, 24.73], [5.46, 0.287, 23.147], [1.614, 2.027, 23.635], [2.982, 8.314, 17.832], [5.489, 9.028, 25.094], [1.423, 1.85, 21.477], [6.866, 5.529, 23.631], [0.125, 3.762, 21.012], [7.981, 3.78, 23.352], [6.471, 1.006, 19.088], [3.051, 5.53, 25.158], [5.087, 8.222, 17.372], [6.868, 9.032, 23.63], [3.775, -0.073, 20.088], [2.897, 2.049, 17.953], [5.64, 0.463, 20.865], [6.806, 2.025, 21.496], [4.198, 7.274, 24.721], [1.613, 5.524, 23.634], [8.302, 9.03, 25.158], [8.688, 7.88, 15.742], [0.24, 5.532, 25.106], [6.866, 2.031, 23.637], [9.525, 5.316, 21.208], [4.403, 2.306, 20.746], [6.276, 9.092, 21.436], [5.296, 6.395, 16.527], [1.388, 9.108, 21.466], [9.438, 1.841, 20.754], [8.829, 6.91, 19.337], [8.768, 0.692, 17.982], [8.302, 2.03, 25.165], [5.489, 5.528, 25.098], [0.242, 2.027, 25.109], [2.73, 3.776, 23.349], [1.272, 6.229, 13.948], [1.17, 0.149, 19.289], [8.946, 3.733, 13.318], [8.867, 10.055, 15.62], [4.611, 1.8, 16.938], [5.773, 0.725, 12.117], [3.154, 3.261, 14.115], [4.738, 4.259, 14.874], [1.41, 9.802, 15.612], [3.746, 5.172, 16.364], [9.896, 3.605, 19.014], [5.748, 7.814, 19.072], [1.139, 7.257, 19.431], [2.529, 6.623, 15.499], [5.402, 5.04, 12.229], [6.757, 8.799, 11.737], [0.055, 4.838, 13.367], [-0.015, 0.145, 21.082], [1.81, 3.669, 19.626], [7.954, 6.155, 16.642], [2.421, 8.96, 19.719], [2.699, 1.717, 19.913], [7.222, 0.192, 16.74], [2.558, 5.502, 17.928], [2.445, 0.169, 14.279], [9.464, 1.889, 13.874], [8.748, 5.245, 18.348], [0.413, 1.953, 16.81], [6.443, 1.893, 16.072], [7.617, 4.426, 14.496], [3.53, 7.516, 20.627], [10.408, 0.064, 16.877], [0.12, 5.409, 17.369], [4.962, 3.764, 17.368], [10.136, 2.632, 11.632], [2.136, 3.953, 15.738]]}, "run_times": ["melt and quench of 2 cells with the learned potential PET-MAD, 64 runs (180 atoms): 2,368 to 6,278 s each on 4 vCPUs (AMD EPYC, Intel Xeon).", "r²SCAN relaxation, 126 runs (180 atoms): 95 to 953 s each on 16 vCPUs (AMD EPYC, Intel Xeon).", "HSE06 single point, 4 runs (180 atoms): 495 to 912 s each on 16 vCPUs (AMD EPYC, Intel Xeon)."]}